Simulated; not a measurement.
{"formula": "Sr3P6O6N8", "space_group": "P-3", "property": "point defect", "of": {"defect": "Si on N's site", "site": ["N", "6g", 0.0275, 0.3302, 0.3942]}, "method": {"name": "r²SCAN supercell at one k-point, searched from several starting structures in PBEsol, corrected for its size, and set against HSE06's band edges", "program": "VASP 6.6.1, with our DFT code for the band edges and the permittivity, and pydefect 0.10.1 for the correction", "known_error": "Twenty-four acceptors' levels were 0.26 eV from measured ones on average, and mostly too deep; formation energies were 0.5 eV off for Schottky and Frenkel pairs, nearly all in halides, and a like calculation of neutral oxygen vacancies was 0.8 eV off."}, "notes": ["The remaining notes are on the crystal's structure and ground state.", "The gap in r²SCAN is typically 20 to 30% too narrow, by our tests."], "caution": "Some of these results are doubtful; see the notes after them.", "structure": {"cell": {"a": 7.312, "c": 6.031}, "sites": [["Sr", "1a", 0, 0, 0], ["Sr", "2d", "1/3", "2/3", 0.1158], ["P", "6g", 0.176, 0.3982, 0.6104], ["O", "6g", 0.0739, 0.3641, 0.8387], ["N", "2d", "1/3", "2/3", 0.58], ["N", "6g", 0.0275, 0.3302, 0.3942]], "relaxed_in": "r²SCAN", "starting_structure": "a measured one from the Crystallography Open Database"}, "values": {"host_band_gap_eV": 6.01, "stable_charges": [3, 2, 1, 0, -1], "transition_levels": [{"charges": "+3/+2", "above_valence_band_eV": 0.54, "below_conduction_band_eV": 5.47}, {"charges": "+2/+1", "above_valence_band_eV": 1.13, "below_conduction_band_eV": 4.88}, {"charges": "+1/0", "above_valence_band_eV": 2.59, "below_conduction_band_eV": 3.43}, {"charges": "0/-1", "above_valence_band_eV": 3.12, "below_conduction_band_eV": 2.89}], "formation_energy_with_fermi_level_at_valence_band_top_eV": {"+3": 2.33, "+2": 2.88, "+1": 4.01, "0": 6.59, "-1": 9.72}, "formation_energy_with_fermi_level_in_mid_gap_eV": 6.59, "growth_for_these_energies": {"chemical_potentials_from_elements_at_0_K_eV": {"Si": -1.77, "N": -0.93}, "in_equilibrium_with": ["elemental P", "solid SrP₂N₄ from the Materials Project", "solid Sr₃(PO₄)₂ from the Materials Project", "solid Si₂ON₂ from the Materials Project"]}, "unpaired_electrons": {"+3": 0, "+2": 1, "+1": 0, "0": 1, "-1": 0}, "capture_of_a_carrier": {"charge_before": -1, "captures": "hole", "zero_phonon_line_eV": 3.12, "relaxation_energy_eV": 0.83, "mean_phonon_energy_meV": 83, "huang_rhys_factor": 9.9, "classical_barrier_to_nonradiative_capture_eV": 1.59, "emission_peak_if_radiative_eV": 2.29, "emission_width_at_300_K_eV": 0.64}}, "ground_state": {"method": "r²SCAN", "program": "our DFT code", "energy_above_hull_meV_per_atom": 0, "magnetic_order": "none"}, "notes_on_the_results": {"notes": ["Charges from +3 to −1 were calculated, in a supercell of 69 atoms whose images lie 9.5 Å apart. There, at one mean-value k-point, away from Γ, VASP relaxed 16 defect structures with PBEsol, and then, with r²SCAN, the best at each charge that the defect held. A relaxation stops, often at its first step in the second functional, once it is predicted to gain under 4 meV more in the first or 8 meV in the second, and that gain is counted. One that runs out of steps may have up to 50 meV left. The size correction (after Kumagai and Oba) uses a static permittivity of 9.9 to 12.9 by axis. Of two sites it is on the one that is lowest at a charge of −1, by 0.46 eV in PBEsol. Its other charges were started only there, and on another site its levels may differ.", "Aligned by the mean electrostatic potential, HSE06's valence-band top lies 0.63 eV below r²SCAN's, and its conduction-band bottom 0.24 eV above r²SCAN's, whose gap is 5.14 eV with the supercell's settings. Unless it is said below, a deep level stays put while those edges move, so its depth changes by that edge's shift.", "At a charge of −1, it has 2 P at 2.05 to 2.12 Å and 2 Sr at 2.93 Å, where N had 2 P at 1.60 Å and 1 Sr at 2.89 Å, and lies 0.7 Å off the site. At a charge of 0, with one unpaired electron and 53% of the atoms' spin on one Si, it has 2 P at 2.12 to 2.16 Å and 2 Sr at 2.93 to 3.06 Å, where N had 2 P at 1.60 Å and 1 Sr at 2.89 Å, and lies 0.6 Å off the site. At a charge of +1, it has 1 N at 2.00 Å and 2 P at 2.15 to 2.20 Å, where N had 2 P at 1.60 Å, and lies 0.7 Å off the site, and one N atom has moved 0.7 Å towards the defect's site. At a charge of +2, with one unpaired electron and 50% of the atoms' spin on one Si, it has 1 O at 1.75 Å, where N had 2 P at 1.60 Å (of which 2 P are now 2.18 to 2.25 Å away), and lies 0.6 Å off the site, and one O atom has moved 0.8 Å towards the defect's site. At a charge of +3, it has 2 O at 1.73 to 1.76 Å, where N had 2 P at 1.60 Å (of which 2 P are now 2.35 to 2.40 Å away), and lies 1.1 Å off the site, and 2 Sr atoms have moved 0.6 to 0.8 Å away from the defect's site.", "By these energies the crystal can't form from N₂ and O₂ at 1000 K and 1 bar (−1.03 eV for N and −1.10 eV for O), so the growth that needs the least of those gases is taken, whether or not it is the best.", "At a charge of −1 the defect can capture a hole from the valence-band top, which frees 3.12 eV. The atoms then move, by 2.1 amu^½ Å in mass-weighted distance, and give 0.83 eV to phonons, so the emission peaks at 2.29 eV. Of that relaxation, 0.40 eV is the correction for the cell's size, mostly for the ions' polarisation beyond it. The motion and its forces are only those within the cell. By the forces that set off that motion, the phonons' mean energy is 83 meV, and so the Huang–Rhys factor is 9.9. That makes the band 0.62 eV wide at half its height in the cold, and 0.64 eV at 300 K. The two states' parabolas cross 1.6 eV up, which is the classical barrier to capture without light. Any error in HSE06's gap passes into these energies. Stiff modes rule the phonons' mean energy, so the Huang–Rhys factor is a lower bound. The hole is taken from its band's edge, though by this method it first traps itself in this crystal, by 0.29 eV, which would lower the zero-phonon line by as much. In our tests in GaN, this method's emission peaks were 0.15 to 0.9 eV too low.", "The size correction reaches 2.0 eV, so the energy at a charge of +3 is less sure. The level (+3/+2) lies inside r²SCAN's own valence band, and would leave the gap if it moved with that edge to HSE06's. Only the nearest neighbours are listed, so longer bonds may be left out. HSE06 often makes so wide a gap too narrow, by a few tenths of an eV or, in the widest, by over 2 eV, so levels may lie further from one edge or both than is given, and one just inside the true gap may be missed. The edges' error also passes into the formation energies of charged states, and of those with a shallow or localised carrier."]}, "run_times": {"this_property": ["Our DFT code, r²SCAN single point (23 atoms, 4×4×4 k-mesh): 12 s on 4 vCPUs (AMD EPYC).", "Our DFT code, HSE06 single point with band energies (23 atoms, 3×3×3 k-mesh, bands at 2 k-points): 49 s on 16 vCPUs (AMD EPYC).", "Our DFT code, r²SCAN single point with band energies (23 atoms, 80 k-points, bands at 4 k-points): 10 s on 4 vCPUs (AMD EPYC).", "Our DFT code, r²SCAN DFPT Γ-point phonons, permittivity and Born charges with their ground state (23 atoms, 4×4×4 k-mesh, further k-points of its own for the field's response): 53 s on 16 vCPUs (AMD EPYC).", "pydefect, finite-size charge corrections, 18 runs: 2 to 3 s each on 4 vCPUs (AMD EPYC), summing to 50 s.", "Its runs, timed or not, include those on the perfect crystal, and any on an element, but not those behind its hull of competing phases."]}}